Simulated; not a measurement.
{"formula": "Ge5Si11", "space_group": "Cm", "property": "elastic stiffness", "method": {"name": "r²SCAN, from the stresses under strains of about 1% with the atoms relaxed, at 0 K", "program": "dft", "known_error": "In our tests of r²SCAN on semiconductors and insulators without moments, the bulk modulus was typically 6% from the measured one (167 crystals), and the shear modulus 4%, mostly too high (57)."}, "notes": ["The constants are the independent ones, in Voigt's notation, with x along a and y in the plane of a and b.", "The first three moduli are a polycrystal's, as Hill's means of Reuss's and Voigt's bounds, and they give the sound speeds and the Debye temperature. The hydrostatic bulk modulus is a single crystal's, in the limit of zero pressure. The minimum conductivity is Cahill's estimate of what vibrations alone would carry in the same solid fully disordered, at high temperature, and isn't the crystal's.", "An elastically stable crystal can still have unstable vibrations."], "values": {"bulk_modulus_GPa": 89.1, "shear_modulus_GPa": 65.3, "young_modulus_GPa": 157, "poisson_ratio": 0.21, "elastically_stable": true, "elastic_constants_GPa": {"C11": 186, "C12": 28.7, "C13": 52.5, "C22": 185, "C23": 54.7, "C33": 160, "C44": 76.8, "C55": 75.1, "C66": 51.0, "C15": 4.9, "C25": 5.5, "C35": -10.4, "C46": 5.5}, "density_g_per_cm3": 3.34, "hydrostatic_bulk_modulus_GPa": 89.1, "bulk_modulus_bounds_GPa": [89.1, 89.1], "shear_modulus_bounds_GPa": [63.7, 66.9], "universal_anisotropy_index": 0.24, "bulk_over_shear_modulus": 1.36, "young_moduli_along_x_y_z_GPa": [167, 164, 131], "linear_compressibilities_along_x_y_z_per_TPa": [3.75, 3.72, 3.76], "longitudinal_sound_speed_km_per_s": 7.26, "transverse_sound_speed_km_per_s": 4.42, "mean_sound_speed_km_per_s": 4.88, "debye_temperature_K": 528, "minimum_lattice_thermal_conductivity_W_per_m_K": 1.2}, "structure": {"cell": {"a": 27.809, "b": 3.895, "c": 13.492, "beta": 113.83}, "sites": [["Ge", "2a", 0, 0, 0], ["Ge", "2a", 0.028, 0, 0.3565], ["Ge", "2a", 0.1241, 0, 0.4375], ["Ge", "2a", 0.4036, 0, 0.1725], ["Ge", "2a", 0.528, 0, 0.6073], ["Ge", "2a", 0.6534, 0, 0.0443], ["Ge", "2a", 0.7478, 0, 0.6263], ["Ge", "2a", 0.7795, 0, 0.4808], ["Ge", "2a", 0.8702, 0, 0.0582], ["Ge", "2a", 0.9038, 0, 0.9169], ["Si", "2a", 0.0295, 0, 0.8557], ["Si", "2a", 0.1222, 0, 0.9321], ["Si", "2a", 0.1537, 0, 0.7935], ["Si", "2a", 0.1549, 0, 0.2944], ["Si", "2a", 0.2475, 0, 0.3697], ["Si", "2a", 0.2467, 0, 0.8731], ["Si", "2a", 0.279, 0, 0.2312], ["Si", "2a", 0.2797, 0, 0.7366], ["Si", "2a", 0.372, 0, 0.3137], ["Si", "2a", 0.3721, 0, 0.8071], ["Si", "2a", 0.4039, 0, 0.6694], ["Si", "2a", 0.497, 0, 0.7498], ["Si", "2a", 0.4976, 0, 0.2463], ["Si", "2a", 0.5304, 0, 0.1109], ["Si", "2a", 0.623, 0, 0.1881], ["Si", "2a", 0.6228, 0, 0.6863], ["Si", "2a", 0.6539, 0, 0.5482], ["Si", "2a", 0.7482, 0, 0.1236], ["Si", "2a", 0.7762, 0, 0.9805], ["Si", "2a", 0.8741, 0, 0.5619], ["Si", "2a", 0.9033, 0, 0.4206], ["Si", "2a", 0.9959, 0, 0.4966]], "relaxed_in": "r²SCAN", "starting_structure": "a calculated one from the Open Quantum Materials Database"}, "ground_state": {"method": "r²SCAN", "program": "dft", "energy_above_hull_meV_per_atom": 7, "magnetic_order": "none"}, "notes_on_the_results": {"notes": ["The remaining notes are on the crystal's structure and ground state.", "At its size, the gap in r²SCAN is typically 20 to 40% too narrow, by our tests, and can be under half the real one."]}, "run_times": {"this_property": ["r²SCAN relaxation in a fixed cell for the elastic constants, 8 runs (32 atoms, 96 k-points, 4 steps): 85 s to 2.6 min each on 16 vCPUs (AMD EPYC), summing to 17 min."]}}